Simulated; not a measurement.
{"formula": "BaVO2(PO4)", "space_group": "P2_1/c", "property": "Bader charges", "method": {"name": "r²SCAN, with Bader's analysis of the density", "program": "our DFT code", "known_error": "In our tests on over 100 crystals, our DFT code's and VASP's mean charges of an element differed by 0.01 e in the median, and by about 0.3 e at most, in perchlorates, where our DFT code's match a calculation with all the electrons."}, "notes": ["Sites are numbered by element in the order of the structure's list, and are given only where an element's atoms differ by 0.05 e or more.", "A Bader charge is not an oxidation state: in a salt it's usually smaller, and in an alloy it also counts how the atoms share the space.", "Our own script averages the atoms' charges, and gives any maximum of the density on a bond between two like atoms of a non-metal or metalloid to those atoms.", "The remaining notes are on the crystal's structure and ground state.", "In our tests on thirteen oxides of pentavalent V, the gap in r²SCAN was from 13% narrower than the measured one to 30% wider, and more often wider."], "structure": {"cell": {"a": 5.704, "b": 10.027, "c": 8.69, "beta": 91.11}, "sites": [["Ba", "4e", 0.1497, 0.1903, 0.0865], ["V", "4e", 0.3442, 0.5875, 0.0849], ["P", "4e", 0.3474, 0.6163, 0.7201], ["O", "4e", 0.0975, 0.6296, 0.1601], ["O", "4e", 0.1289, 0.5859, 0.6255], ["O", "4e", 0.2845, 0.6689, 0.884], ["O", "4e", 0.311, 0.0675, 0.516], ["O", "4e", 0.4862, 0.0181, 0.2339], ["O", "4e", 0.4936, 0.2238, 0.8515]], "relaxed_in": "r²SCAN", "starting_structure": "a measured one from the Crystallography Open Database"}, "values": {"mean_charges_e": {"Ba": 1.72, "V": 2.32, "P": 3.86, "O": -1.32}, "charges_of_unlike_sites_e": {"O1": -0.89, "O2": -1.56, "O3": -1.46, "O4": -0.99, "O5": -1.46, "O6": -1.53}, "mean_basin_volumes_Å3": {"Ba": 24.6, "V": 6.5, "P": 2.8, "O": 15.1}}, "ground_state": {"method": "r²SCAN", "program": "our DFT code", "energy_above_hull_meV_per_atom": 0, "magnetic_order": "none"}, "run_times": {"this_property": ["Our DFT code, r²SCAN single point with Bader charges (36 atoms, 84 k-points): 25 s on 16 vCPUs (AMD EPYC)."]}}